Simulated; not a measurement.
{"formula": "RbLiPu2S4", "space_group": "Cmcm", "property": "orbital make-up of the electronic states", "method": {"name": "r²SCAN, with Löwdin's projections of the states", "program": "our DFT code", "known_error": "In our tests on 61 crystals, our DFT code and VASP agreed within 0.05 eV on a centre and 1 point on a share nine times in ten, but another choice of orbitals often changes a share by 10 to 60% of itself, and typically moves a centre by 0.1 eV, or by 0.3 for an early metal's d and 0.7 for a metal's p."}, "notes": ["Our DFT code projects the states on free atoms' orbitals, made orthogonal by Löwdin's method, and our own script averages over energy, so counts and shares are approximate.", "A shell's centre is the mean energy of the middle 80% of its filled states, over all its element's atoms, and its marks are the means around their 10% and 90% points. Its count includes its share of the bonds, so a formally empty shell has one too.", "Energies are from the valence-band top, and states are counted down to −12 eV, or −17 for Rb 4p, Pu 6d and S 3p. A shell may have gaps between its marks, so its centre is a mean and needn't be a level. Weight in a distant band can pull a mark far out, and the centre too.", "In reality the 5f states of Pu are much changed by spin–orbit coupling and by correlation, which are left out, so their figures are only a rough guide.", "The shares of the highest filled and the lowest empty state are means over any states that are degenerate with them. Those within 0.3 eV can differ, since a flatter band nearby can outweigh that state.", "The rest of the states lies in shells that aren't named, such as most elements' outer s, or in no orbital, as between the atoms. Most metals' empty p shells aren't projected on, so their neighbours' counts and shares take in part of that weight.", "The d shell of Pu is wide enough to take in part of the neighbours' states, so its weight in the filled states can be too high.", "These states are calculated without spin–orbit coupling, which would split Rb 4p.", "The remaining notes are on the crystal's structure and ground state.", "A partly filled 5f shell has several states in r²SCAN, and a calculation can end in one that is up to 0.1 eV per atom above the lowest, with another gap and another ranking of the magnetic orders.", "r²SCAN puts the filled 5f levels of plutonium too high and the empty ones too low, so the real gap may be much wider than r²SCAN's.", "r²SCAN can choose the wrong magnetic order, or give one to a crystal that really has none."], "caution": "The crystal's structure or ground state is in some doubt; see the notes after the results.", "structure": {"cell": {"a": 4.132, "b": 13.931, "c": 14.119}, "sites": [["Rb", "4c", 0, 0.1081, 0.25], ["Li", "4c", 0, 0.8336, 0.25], ["Pu", "8f", 0, 0.3683, 0.0588], ["S", "4a", 0, 0, 0], ["S", "4c", 0, 0.4215, 0.25], ["S", "8f", 0, 0.2565, 0.6065]], "relaxed_in": "r²SCAN", "starting_structure": "a calculated one from the Alexandria database"}, "values": {"filled_shells": {"Rb 4p": {"electrons_per_atom": 6.0, "centre_eV": -11.31, "lower_mark_eV": -11.6, "upper_mark_eV": -11.2}, "Pu 6d": {"electrons_per_atom": 2.0, "centre_eV": null, "lower_mark_eV": null, "upper_mark_eV": -2.4}, "Pu 5f": {"electrons_per_atom": 5.3, "centre_eV": -1.03, "lower_mark_eV": -2.4, "upper_mark_eV": -0.5}, "S 3p": {"electrons_per_atom": 4.7, "centre_eV": -3.06, "lower_mark_eV": -4.2, "upper_mark_eV": -2.1}}, "shares_within_0.3_eV_of_the_valence_band_top_percent": {"Pu 5f": 64, "S 3p": 31, "Pu 6d": 3, "the rest": 2}, "shares_within_0.3_eV_of_the_conduction_band_bottom_percent": {"Pu 5f": 90, "Pu 6d": 6, "S 3p": 2, "the rest": 2}, "shares_of_the_highest_filled_state_percent": {"Pu 5f": 54, "S 3p": 44, "the rest": 2}, "shares_of_the_lowest_empty_state_percent": {"Pu 5f": 45, "Pu 6d": 45, "S 3p": 2, "the rest": 7}, "other_spins_edge_below_the_valence_band_top_eV": 1.79, "other_spins_edge_above_the_conduction_band_bottom_eV": 0.94, "top_and_bottom_have_opposite_spins": false}, "ground_state": {"method": "r²SCAN", "program": "our DFT code", "energy_above_hull_meV_per_atom": 0, "magnetic_order": "ferromagnetic"}, "notes_on_the_results": {"notes": ["Part of Pu 6d lies far down, among the s bands, which pull its lower mark down to −12.8 eV, and can pull its centre too, which comes out at −5.09 eV, so neither is given as a value.", "The highest energy at which Rb 4p holds most of the states is −11.10 eV, and the next band begins 6.10 eV above that.", "The remaining notes are on the crystal's structure and ground state.", "The ground state's moments on plutonium are the spins alone, without the orbital moments that spin–orbit coupling brings. The real moments on plutonium, and their order, may be quite different, or they may vanish.", "The gap depends on the magnetic order: on the k-points of the final runs in r²SCAN, an order with opposed spins at +1.1 meV per Pu has a gap about 0.6 eV wider than the given order's."]}, "run_times": {"this_property": ["Our DFT code, r²SCAN single point with density of states (16 atoms, 192 k-points, 784-point k-mesh for the density of states, spin-polarised): 3.3 min on 16 vCPUs (Intel Xeon)."]}}